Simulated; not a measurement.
{"formula": "FeAgAl2", "space_group": "P4/mmm", "property": "orbital make-up of the electronic states", "method": {"name": "r²SCAN, with Löwdin's projections of the states", "program": "our DFT code", "known_error": "In our tests on 61 crystals, our DFT code and VASP agreed within 0.05 eV on a centre and 1 point on a share nine times in ten, but another choice of orbitals often changes a share by 10 to 60% of itself, and typically moves a centre by 0.1 eV, or by 0.3 for an early metal's d and 0.7 for a metal's p."}, "notes": ["Our DFT code projects the states on free atoms' orbitals, made orthogonal by Löwdin's method, and our own script averages over energy, so counts and shares are approximate.", "A shell's centre is the mean energy of the middle 80% of its filled states, over all its element's atoms, and its marks are the means around their 10% and 90% points. Its count includes its share of the bonds, so a formally empty shell has one too.", "Energies are from the Fermi level, and states are counted down to −12 eV, or −17 for Al 3p. A shell may have gaps between its marks, so its centre is a mean and needn't be a level. Weight in a distant band can pull a mark far out, and the centre too.", "Densities of states are of both spins, and are converged to about 5%, except beside narrow peaks and in dips. Those at the Fermi level are averaged over about 0.1 eV, so beside a steep edge they take in its tail.", "The rest of the states lies in shells that aren't named, such as most elements' outer s, or in no orbital, as between the atoms. Most metals' empty p shells aren't projected on, so their neighbours' counts and shares take in part of that weight.", "The remaining notes are on the crystal's structure and ground state.", "r²SCAN puts the magnetic metals Cr, Fe and Co too low in energy beside many of their compounds, so one that has been made can seem unstable, most of all where that element is among its competing phases.", "r²SCAN can give a metal moments that are too large, or that the real one lacks, and can choose the wrong order."], "values": {"filled_shells": {"Fe 3d": {"electrons_per_atom": 7.1, "centre_eV": -2.03, "lower_mark_eV": -4.0, "upper_mark_eV": -0.8}, "Ag 4d": {"electrons_per_atom": 9.7, "centre_eV": -6.17, "lower_mark_eV": -7.4, "upper_mark_eV": -4.7}, "Al 3p": {"electrons_per_atom": 2.4, "centre_eV": -4.3, "lower_mark_eV": -8.2, "upper_mark_eV": -1.3}}, "states_at_the_fermi_level_per_eV_per_atom": 0.3, "mean_states_per_eV_per_atom_in_ranges_from_the_fermi_level": {"−1.5 to 0 eV": 0.59, "−0.3 to 0 eV": 0.27, "0 to 0.3 eV": 0.35, "0 to 1.5 eV": 0.39}, "shares_at_the_fermi_level_percent": {"Fe 3d": 44, "Al 3p": 29, "Ag 4d": 4, "the rest": 23}, "states_at_the_fermi_level_per_eV_per_atom_of_its_element": {"Fe 3d": 0.53, "Ag 4d": 0.053, "Al 3p": 0.18}}, "structure": {"cell": {"a": 2.963, "c": 6.375}, "sites": [["Fe", "1a", 0, 0, 0], ["Ag", "1b", 0, 0, 0.5], ["Al", "2h", 0.5, 0.5, 0.211]], "relaxed_in": "r²SCAN", "starting_structure": "a calculated one from the Alexandria database"}, "ground_state": {"method": "r²SCAN", "program": "our DFT code", "energy_above_hull_meV_per_atom": 41, "magnetic_order": "antiferromagnetic"}, "notes_on_the_results": {"notes": ["Within 1.5 eV of the Fermi level the density of states, per eV and atom and averaged over about 0.1 eV, is highest (1.04) at −0.95 eV. It stays above half of that from −2.33 to −0.73 eV, which reaches beyond those 1.5 eV. Within 1.5 eV of the Fermi level it is lowest (0.24) at +0.55 eV."]}, "run_times": {"this_property": ["Our DFT code, r²SCAN single point with density of states (8 atoms, 486 k-points, 2,816-point k-mesh for the density of states, spin-polarised): 13 s on 16 vCPUs (AMD EPYC)."]}}